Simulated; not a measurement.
{"formula": "KBrO3", "space_group": "R3m", "property": "piezoelectric response", "method": {"name": "r²SCAN, from the Berry phases and stresses of strained cells, the Born charges and the vibrations at Γ, at 0 K", "program": "dft", "known_error": "In our tests of r²SCAN on three crystals like wurtzite, d₃₃ was 2 to 20% from the measured one, and a soft crystal's coefficients, or those whose electrons' and atoms' parts largely cancel, can be much further off."}, "notes": ["The coefficients are the independent ones of one domain, in Voigt's notation, with x along a and y in the plane of a and b. e is for a held strain, and d for a free crystal. Both change sign in the inverted crystal.", "The remaining notes are on the crystal's structure and ground state.", "The gap in r²SCAN is typically 20 to 30% too narrow, by our tests."], "caution": "Some of these results are doubtful; see the notes after them.", "structure": {"cell": {"a": 5.955, "c": 8.268}, "sites": [["K", "3a", 0, 0, 0], ["Br", "3a", 0, 0, 0.4918], ["O", "9b", 0.1468, 0.8532, 0.4081]], "relaxed_in": "r²SCAN", "starting_structure": "a measured one from the Crystallography Open Database"}, "values": {"largest_longitudinal_e_C_per_m2": 0.87, "largest_longitudinal_d_pC_per_N": 44.7, "largest_shear_d_pC_per_N": 36.9, "size_of_hydrostatic_d_pC_per_N": 32.4, "largest_longitudinal_g_mV_m_per_N": 535, "largest_thickness_coupling_k2_percent": 39.8, "largest_shear_thickness_coupling_k2_percent": 15.0, "largest_clamped_film_e31f_C_per_m2": 0.27, "largest_harvesting_figure_GPa": 0.93, "e_C_per_m2": {"e15": -0.43, "e22": -0.04, "e31": -0.3, "e33": -0.87}, "d_pC_per_N": {"d15": -24.2, "d22": -1.4, "d31": 6.2, "d33": -44.7}, "elastic_constants_GPa": {"C11": 49.3, "C12": 14.7, "C13": 15.5, "C33": 23.7, "C44": 17.8, "C14": 0.3}}, "ground_state": {"method": "r²SCAN", "program": "dft", "energy_above_hull_meV_per_atom": 145, "magnetic_order": "none"}, "notes_on_the_results": {"notes": ["The longitudinal e is largest in size along c, at −0.87 C/m². Of that, −0.10 comes from the electrons with the atoms held, and −0.77 from the atoms' shifts, to which the vibration at 98 cm⁻¹ (77% K and 15% Br, by kinetic energy) gives −0.40.", "A plate's most nearly longitudinal thickness vibration has a coupling k² of up to 39.8%, with the plate's normal along c. Along it, the static permittivity with the cell held is 5.5, and the stiffness against stretching is 24 GPa. A shear thickness vibration's k² is up to 15.0%, with the normal along (x, y, z) = (0.00, −1.00, 0.06). Its motion is along (x, y, z) = (0.00, 0.08, 1.00), with an e of 0.43 C/m² in size and a stiffness at zero field of 17.7 GPa. The static permittivity along that normal is 6.7.", "In a film that its substrate holds in the plane, the transverse coefficient e₃₁,f, which is the charge on its faces for a stretch in the plane, is up to 0.27 C/m² in size, with the film's normal along (x, y, z) = (0.00, 0.18, 0.98). With that normal, e₃₁,f is +0.27 C/m² for a stretch along (x, y, z) = (1.00, 0.00, 0.00), against +0.24 for one across that. Of the +0.27, +0.03 comes from the electrons with the atoms held, and +0.24 from the atoms' shifts, to which the vibration at 418 cm⁻¹ (74% O and 26% Br, by kinetic energy) gives +0.30. The harvesting figure e₃₁,f²/ε is up to 0.93 GPa, with the normal along (x, y, z) = (0.00, 0.18, 0.98), where the film's relative permittivity is 9.1.", "In size, the largest longitudinal d is 44.7 pC/N, along c. The largest voltage coefficient g of a plate with electrodes on its faces, which is d over the free crystal's permittivity, both along its normal, is 535 mV m/N, along c. The largest shear coefficient of any cut is 36.9 pC/N in size, with the field along (x, y, z) = (0.00, −0.70, 0.71), and the shear in a plane that contains the field. The hydrostatic coefficient, which is the polarisation that an equal pressure on all sides gives, is 32.4 pC/N in size. For a field along the polar axis, in whichever sense gives the larger result, the least of the three principal strain coefficients is −6.2 pC/N.", "Without the outer atoms of its molecular groups or complex anions, the crystal is within 0.2 Å of having an inversion centre. So the effect rests on the orientation that those have here."]}, "run_times": {"this_property": ["r²SCAN DFPT Γ-point phonons, permittivity and Born charges with their ground state (5 atoms, 108 k-points, further k-points of its own for the field's response): 19 s on 4 vCPUs (AMD EPYC).", "r²SCAN single point with Berry-phase polarisation, 5 runs (5 atoms, 6×6×6 k-mesh): 6 to 7 s each on 4 vCPUs (AMD EPYC), summing to 34 s.", "Together these used 3.5 vCPU-minutes."]}}